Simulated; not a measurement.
{"formula": "VSbO4", "space_group": "P2_1/c", "property": "effective masses", "method": {"name": "r²SCAN without spin–orbit coupling or phonons, as the bare bands' conductivity masses, averaged over each edge's carriers at 300 K", "program": "The DFT code and BoltzTraP2 26.3.1"}, "notes": ["A carrier's mass is the harmonic mean over directions.", "The distance to the next band is the least at one k-point, among the states within 0.1 eV of the edge.", "The moments are held in their order, which a real crystal may have lost at 300 K. Another order, even of nearly the same energy, can halve or double a heavy mass.", "Values are capped at 50 mₑ. A heavier mass is only rough, and the interpolation's noise can make it far too light.", "The remaining notes are on the crystal's structure and ground state.", "r²SCAN can choose the wrong magnetic order, or give one to a crystal that really has none."], "caution": "Some of these results are doubtful; see the notes after them.", "structure": {"cell": {"a": 5.547, "b": 4.618, "c": 5.573, "beta": 112.17}, "sites": [["V", "2a", 0, 0, 0], ["Sb", "2d", 0.5, 0, 0.5], ["O", "4e", 0.1576, 0.194, 0.3535], ["O", "4e", 0.3493, 0.6999, 0.6586]], "relaxed_in": "r²SCAN", "starting_structure": "a calculated one from the Alexandria database"}, "values": {"electron_mass_mₑ": 6.3, "electron_masses_by_direction_mₑ": {"along c": 3.0, "along b": 7.1, "normal to the bc plane": "over 50"}, "electron_density_of_states_mass_mₑ": 7.7, "effective_density_of_conduction_states_at_300_K_per_cm3": 5.3e+20, "distance_to_the_next_conduction_band_of_its_spin_eV": 0.37, "hole_mass_mₑ": 4.0, "hole_masses_by_direction_mₑ": {"along c": 2.6, "along b": 2.8, "normal to the bc plane": "over 50"}, "hole_density_of_states_mass_mₑ": 6.5, "effective_density_of_valence_states_at_300_K_per_cm3": 4.1e+20, "distance_to_the_next_valence_band_of_its_spin_eV": 0.0}, "ground_state": {"method": "r²SCAN", "program": "dft", "energy_above_hull_meV_per_atom": 0, "magnetic_order": "antiferromagnetic"}, "notes_on_the_results": {"notes": ["Electrons: 3.04 mₑ along c, 7.06 along b and 270 normal to the bc plane, with a harmonic mean of 6.33. Their density-of-states mass, with all bands and valleys, is 7.66 mₑ. At the edge's own wavevector, the next band of its spin lies 0.37 eV higher. Among the states within 0.1 eV of the edge, that vertical distance is no smaller.", "Holes: 2.61 mₑ along c, 2.84 along b and 69 normal to the bc plane, with a harmonic mean of 4.00. Their density-of-states mass, with all bands and valleys, is 6.49 mₑ. At the edge's own wavevector, the next band of its spin lies 0.02 eV lower. Among the states within 0.1 eV of the edge, that vertical distance falls to zero.", "The gap of these bands, 0.65 eV, is well under HSE06's, 2.56, but HSE06 can overstate the gaps of such compounds, so either may be the nearer.", "The magnetic cell is twice as large as the crystal's primitive cell. That folds the bands, so the next band can be the same one, brought from another wavevector.", "The remaining notes are on the crystal's structure and ground state.", "Without a U, the gap in r²SCAN of a compound with moments on an open d shell can be several times too narrow."], "on_the_method": {"known_error": "We have no test on magnets or on bands as narrow as its electrons' and holes', whose masses depend strongly on the functional, and whose real carriers often hop as small polarons."}}, "run_times": {"this_property": ["r²SCAN single point with band energies, 6 runs (24 atoms, 144 k-points, spin-polarised): from 10 s (bands at 2 k-points) to 83 s (bands at 295 k-points) on 16 vCPUs (AMD EPYC), summing to 5.2 min.", "BoltzTraP2, band interpolation and Boltzmann transport (24 atoms, 8 bands, 414 irreducible k-points): 6 s on 4 vCPUs (AMD EPYC).", "Together these used 84 vCPU-minutes."]}}